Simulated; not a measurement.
{"formula": "Ag2CoGaF7", "space_group": "Imma", "property": "magnetic ground state among collinear orders", "method": {"name": "r²SCAN+U (U = 2.3 eV on Co)", "program": "dft", "known_error": "On oxides and halides with a U in our tests, it told rightly whether a magnet has a net moment or is an antiferromagnet in 158 of 184, missed measured ordered moments by 0.3 μB on average, and gave an order to 10 of 11 that really have none."}, "notes": ["The moments are spins alone, and a site's is that within a sphere whose radius is about 0.4 of its atom's shortest bond.", "In our tests on five chlorides and bromides, the gap in r²SCAN with a U was up to 1.5 eV too narrow. We have tested no fluoride, whose gap may be several eV too narrow."], "caution": "Some of these results are doubtful; see the notes after them.", "structure": {"cell": {"a": 7.28, "b": 10.348, "c": 7.698}, "sites": [["Ag", "4a", 0, 0, 0], ["Ag", "4c", 0.25, 0.25, 0.25], ["Co", "4d", 0.25, 0.25, 0.75], ["Ga", "4b", 0, 0, 0.5], ["F", "4e", 0, 0.25, 0.8606], ["F", "8h", 0, 0.0897, 0.2826], ["F", "16j", 0.1884, 0.113, 0.5697]], "relaxed_in": "r²SCAN+U (U = 2.3 eV on Co)", "starting_structure": "a calculated one from the Materials Cloud three-dimensional crystals database, as copied in the data set Massive Atomic Diversity"}, "values": {"magnetic_order": "antiferromagnetic", "kind_of_order_is_decided_in_this_method": true, "net_moment_μB_per_formula_unit": 0.0, "site_moments_μB": {"Co": [2.63, -2.63]}, "list_of_orders": [{"order": "the ground state's order (spins opposed in all of the Co–Co pairs at 3.64 Å and all at 6.45 Å)", "energy_meV_per_magnetic_atom": -10.4}, {"order": "spins opposed in all of the Co–Co pairs at 3.64 Å and half at 6.45 Å", "energy_meV_per_magnetic_atom": -10.0}, {"order": "spins opposed in all of the Co–Co pairs at 3.64 Å and none at 6.45 Å", "energy_meV_per_magnetic_atom": -9.7}, {"order": "spins opposed in half of the Co–Co pairs at 3.64 Å and half at 6.45 Å", "energy_meV_per_magnetic_atom": -5.2}, {"order": "parallel spins", "energy_meV_per_magnetic_atom": 0}]}, "ground_state": {"method": "r²SCAN+U", "program": "dft", "energy_above_hull_meV_per_atom": 8}, "notes_on_the_results": {"notes": ["By their coarse meshes of k-points, the list's energies can be several meV off.", "Spins are opposed in all of the Co–Co pairs at 3.64 Å. The spins form alternating (110) layers, 3.0 Å apart.", "This is the lowest state found from eight collinear starts. The list's distances and energies, per Co, are from rougher runs with fewer k-points, on the structure relaxed from parallel spins. With the two compared states relaxed and with the full k-points, this state lies 10.7 meV per Co below parallel spins. The list leaves out further states, from −0.7 up.", "The electrons with a U may settle in several states, and this is the lowest that a search found in this cell."]}}